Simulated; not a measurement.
{"formula": "PrTbNBr3", "space_group": "C2/m", "property": "band gap", "method": {"name": "HSE06, without phonons or spin–orbit coupling", "program": "our DFT code", "known_error": "In our tests on six semiconductors with 4f electrons in the core, HSE06's gap was narrower than the measured one, mostly an edge of absorption, by 0.35 eV on average and by up to 0.6."}, "notes": ["Real 4f levels can lie within the gap, and absorb light below it.", "Coordinates of k are in the reciprocal axes of the conventional cell.", "The remaining notes are on the crystal's structure and ground state.", "Pr and Tb are calculated as trivalent, with their 4f electrons held in the core, so those moments and levels are left out. Their PAW files are pslibrary's, regenerated with an added f projector that was set by agreement with VASP."], "caution": "The crystal's structure or ground state is in some doubt; see the notes after the results.", "values": {"band_gap_eV": 2.73, "gap_type": "indirect", "valence_top_at": "zone-boundary point k = (0.5, 0.5, 0)", "conduction_bottom_at": "zone-boundary point k = (1, 0, 0)", "least_direct_gap_eV": 3.37, "least_direct_gap_at": "zone-boundary point k = (1, 0, 0)"}, "structure": {"cell": {"a": 16.808, "b": 3.989, "c": 11.168, "beta": 119.91}, "sites": [["Pr", "4i", 0.1347, 0, 0.2878], ["Tb", "4i", 0.4176, 0, 0.0439], ["N", "4i", 0.4291, 0, 0.8513], ["Br", "4i", 0.0557, 0, 0.7489], ["Br", "4i", 0.2241, 0, 0.1118], ["Br", "4i", 0.3424, 0, 0.4834]], "relaxed_in": "r²SCAN+rVV10", "starting_structure": "a calculated one from the Open Quantum Materials Database"}, "ground_state": {"method": "r²SCAN+rVV10", "program": "our DFT code", "energy_above_hull_meV_per_atom": 20, "band_gap_eV": 2.04, "magnetic_order_without_4f_moments": "none"}, "notes_on_the_results": {"notes": ["The remaining notes are on the crystal's structure and ground state.", "The crystal's strongest bonds, judged by their lengths, formed layers before its relaxation, and now form a three-dimensional network."]}, "run_times": {"this_property": ["Our DFT code, HSE06 single point with band energies (12 atoms, 36 k-points, bands at 3 k-points): 2.7 min on 16 vCPUs (Intel Xeon)."]}}